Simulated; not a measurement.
{"formula": "ZrRhZnIn", "space_group": "F-43m", "property": "Bader charges", "method": {"name": "r²SCAN, with Bader's analysis of the density", "program": "our DFT code", "known_error": "In our tests on over 100 crystals, our DFT code's and VASP's mean charges of an element differed by 0.01 e in the median, and by about 0.3 e at most, in perchlorates, where our DFT code's match a calculation with all the electrons."}, "notes": ["A Bader charge is not an oxidation state: in a salt it's usually smaller, and in an alloy it also counts how the atoms share the space.", "Our own script averages the atoms' charges, and gives any maximum of the density on a bond between two like atoms of a non-metal or metalloid to those atoms.", "Electrons between the atoms, as in an electride, count as an atom's unless the density has a maximum there."], "structure": {"cell": {"a": 6.508}, "sites": [["Zr", "4a", 0, 0, 0], ["Rh", "4c", 0.25, 0.25, 0.25], ["Zn", "4d", 0.75, 0.75, 0.75], ["In", "4b", 0.5, 0.5, 0.5]], "relaxed_in": "r²SCAN", "starting_structure": "a calculated one from the Alexandria database"}, "values": {"mean_charges_e": {"Zr": 1.47, "Rh": -1.4, "Zn": -0.21, "In": 0.14}, "mean_basin_volumes_Å3": {"Zr": 14.2, "Rh": 21.5, "Zn": 15.2, "In": 18.0}}, "ground_state": {"method": "r²SCAN", "program": "our DFT code", "energy_above_hull_meV_per_atom": 61, "magnetic_order": "none"}, "run_times": {"this_property": ["Our DFT code, r²SCAN single point with Bader charges (4 atoms, 15×15×15 k-mesh): 15 s on 4 vCPUs (AMD EPYC)."]}}